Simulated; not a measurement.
{"series": "Knocking Si, kicked with any ligands of its own, off bare Si(100), with buckled dimers (p(2×2)), along the normal, after a modification (2 in the cell, or 1.7 per nm²)", "what_changes": "the modifier, and with it the site", "about": "These values are gathered from the members' own records, and the series may have further members that aren't given here. A pair of members is compared in the methods that have both. The methods disagree on it if two put it in opposite orders, each by more than any stated margin, and it's otherwise too close to tell if one is within that margin. Signs are counted likewise. A percentage is null where the mean size is within the margin. Agreement between methods doesn't show that they're right.", "quantities": [{"quantity": "the least kick that takes it off, in eV", "methods_and_checks": ["Molecular dynamics in r²SCAN in VASP, on few k-points, with each threshold found to within 3%. Where surfaces are compared, each has one site, chosen for its few bonds to the host, and beside a foreign atom if any is. It needn't be the easiest site. A group's atoms all get the same velocity, and the threshold for a recoil of just one of them could be quite different. A sample was searched again in other functionals. Three thresholds in r²SCAN were checked against electron-beam damage. A threshold's largest part is the energy to free an atom, which was checked by 24 elements' cohesive energies, without zero-point or spin–orbit terms. In r²SCAN those are a mean of 0.36 eV (6%) off, and the differences between elements 0.51 eV (25%), of which 94% have the right sign. The three thresholds meet the marks that were set beforehand, but those differences miss theirs, of 20%, so a comparison between elemental solids is rough."], "members": [{"member": "added Br: SiBr from atom 65, with 3 bonds to Si", "note": "A weaker kick tears the group apart, so this doesn't show how strongly its leading atom is held. Its own record lists doubts.", "r²SCAN": 16.5}, {"member": "added Cl: SiCl from atom 71, with 3 bonds to Si", "note": "After a weaker kick it comes back while moving fast sideways, and might then bounce off.", "r²SCAN": 8.98}, {"member": "added F: SiF from atom 70, with 3 bonds to Si", "r²SCAN": 7.91}, {"member": "added H: SiH from atom 65, with 3 bonds to Si", "note": "After a weaker kick it comes back while moving fast sideways, and might then bounce off.", "r²SCAN": 9.1}, {"member": "added HBr: SiBr from atom 69, with 3 bonds to Si", "note": "A weaker kick tears the group apart, so this doesn't show how strongly its leading atom is held. Its own record lists doubts.", "r²SCAN": 18.4}, {"member": "added HCl: SiCl from atom 65, with 3 bonds to Si", "note": "After a weaker kick it comes back while moving fast sideways, and might then bounce off.", "r²SCAN": 9.18}, {"member": "added HF: SiF from atom 69, with 3 bonds to Si", "note": "After a weaker kick it comes back while moving fast sideways, and might then bounce off.", "r²SCAN": 8.23}]}, {"quantity": "the frozen removal energy, in eV", "methods_and_checks": ["In VASP, on few k-points. The energy to take the kicked atoms far away with every atom frozen, theirs and the slab's, as single points on the r²SCAN structure. The slab and the free atoms are each neutral, and each the lowest that a few starting spins led to. The other methods start from r²SCAN's electronic states, and only rVV10 has long-range dispersion. Nothing relaxes, so it's more than a desorption energy. It can't be measured."], "members": [{"member": "added Br: SiBr from atom 65, with 3 bonds to Si", "note": "Its own record lists doubts.", "r²SCAN": 6.0, "r²SCAN+rVV10": 6.24, "PBEsol": 5.86, "RPBE": 5.12, "HSE06": 6.12}, {"member": "added Cl: SiCl from atom 71, with 3 bonds to Si", "r²SCAN": 6.02, "r²SCAN+rVV10": 6.24, "PBEsol": 5.87, "RPBE": 5.16, "HSE06": 6.2}, {"member": "added F: SiF from atom 70, with 3 bonds to Si", "r²SCAN": 6.03, "r²SCAN+rVV10": 6.19, "PBEsol": 5.85, "RPBE": 5.18, "HSE06": 6.19}, {"member": "added H: SiH from atom 65, with 3 bonds to Si", "r²SCAN": 6.89, "r²SCAN+rVV10": 7.04, "PBEsol": 6.86, "RPBE": 6.14, "HSE06": 7.08}, {"member": "added HBr: SiBr from atom 69, with 3 bonds to Si", "note": "Its own record lists doubts.", "r²SCAN": 6.35, "r²SCAN+rVV10": 6.6, "PBEsol": 6.34, "RPBE": 5.56, "HSE06": 6.42}, {"member": "added HCl: SiCl from atom 65, with 3 bonds to Si", "r²SCAN": 6.15, "r²SCAN+rVV10": 6.37, "PBEsol": 6.04, "RPBE": 5.31, "HSE06": 6.3}, {"member": "added HF: SiF from atom 69, with 3 bonds to Si", "r²SCAN": 6.26, "r²SCAN+rVV10": 6.43, "PBEsol": 6.22, "RPBE": 5.52, "HSE06": 6.35}], "agreement": {"margin": 0.1, "all methods": {"on_each_member's_sign": {"agree": 7, "disagree": 0}, "on_each_pair's_order": {"agree": 15, "disagree": 0, "too_close_to_tell": 6}}, "r²SCAN+rVV10 against r²SCAN": {"on_each_member's_sign": {"agree": 7, "disagree": 0}, "on_each_pair's_order": {"agree": 16, "disagree": 0, "too_close_to_tell": 5}, "mean_difference": 0.201, "mean_absolute_difference_as_percent_of_the_mean_size": 3.2, "mean_absolute_difference_in_changes_between_members_as_percent_of_their_mean_size": 14.3}, "PBEsol against r²SCAN": {"on_each_member's_sign": {"agree": 7, "disagree": 0}, "on_each_pair's_order": {"agree": 17, "disagree": 0, "too_close_to_tell": 4}, "mean_difference": -0.0943, "mean_absolute_difference_as_percent_of_the_mean_size": 1.5, "mean_absolute_difference_in_changes_between_members_as_percent_of_their_mean_size": 23.9}, "RPBE against r²SCAN": {"on_each_member's_sign": {"agree": 7, "disagree": 0}, "on_each_pair's_order": {"agree": 17, "disagree": 0, "too_close_to_tell": 4}, "mean_difference": -0.816, "mean_absolute_difference_as_percent_of_the_mean_size": 13.1, "mean_absolute_difference_in_changes_between_members_as_percent_of_their_mean_size": 19.7}, "HSE06 against r²SCAN": {"on_each_member's_sign": {"agree": 7, "disagree": 0}, "on_each_pair's_order": {"agree": 15, "disagree": 0, "too_close_to_tell": 6}, "mean_difference": 0.137, "mean_absolute_difference_as_percent_of_the_mean_size": 2.2, "mean_absolute_difference_in_changes_between_members_as_percent_of_their_mean_size": 16.3}}}]}